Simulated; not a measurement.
{"formula": "Mg2TiO4", "space_group": "Pbam", "property": "refractive index and optical absorption", "method": {"name": "r²SCAN by independent particles, moved to HSE06's gap, without excitons, local fields, phonons or spin–orbit coupling", "program": "dft", "known_error": "In our tests on 54 crystals with direct gaps over 1.2 eV, it missed the refractive index measured below the gap by 3% on average, while Abbe numbers were about a quarter too high, and absorption near the edge was often only half the measured."}, "notes": ["The onsets share the error of HSE06's gap. In our tests on 35 oxides of early transition metals to which it gave over 4 eV, HSE06's gap was always wider than the measured one, mostly an edge of absorption, by 1.0 eV on average.", "The remaining notes are on the crystal's structure and ground state.", "In a wide-gap oxide of Ti, V, Nb, Ta, Mo or W, the gap in r²SCAN is typically 0 to 15% below the measured edge of absorption, by our tests."], "caution": "The crystal's structure or ground state is in some doubt; see the notes after the results.", "structure": {"cell": {"a": 5.089, "b": 9.532, "c": 2.941}, "sites": [["Mg", "4g", 0.0209, 0.2903, 0], ["Ti", "2b", 0, 0, 0.5], ["O", "4g", 0.2095, 0.0786, 0], ["O", "4h", 0.206, 0.8245, 0.5]], "relaxed_in": "r²SCAN", "starting_structure": "a calculated one from the Alexandria database"}, "values": {"refractive_index_at_long_wavelengths": 1.98, "electronic_permittivity": 3.9, "refractive_index_at_589_nm": 2.02, "refractive_index_at_589_nm_by_polarisation": {"along a": 1.95, "along b": 2.03, "along c": 2.09}, "birefringence_at_long_wavelengths": 0.122, "birefringence_at_589_nm": 0.139, "abbe_number": 28, "onset_of_direct_absorption_at_1_per_μm_eV": 4.51, "onset_above_band_gap_eV": 0.27, "onset_of_direct_absorption_at_10_per_μm_eV": 5.29, "direct_absorption_at_589_nm_per_μm": 0, "efficiency_of_an_ideal_solar_cell_0.5_μm_thick_by_direct_absorption_percent": 0.0}, "measured": ["Measured on Mg2TiO4 (cubic, Fd-3m): refractive index 1.959 (at 589 nm)."], "ground_state": {"method": "r²SCAN", "program": "dft", "energy_above_hull_meV_per_atom": 67, "magnetic_order": "none"}, "notes_on_the_results": {"notes": ["Every transition is moved up by 1.22 eV, which makes the least direct gap 4.24 eV, as in HSE06. That is also its band gap.", "The transition across r²SCAN's least direct gap, at Γ, is weak: its Kane energy 2|p|²/m is 0.21 eV, as a mean over polarisations (0.00 along a, 0.62 along b and 0.00 along c). The first transition at that point whose mean Kane energy is 1 eV or more lies 1.19 eV higher.", "Some polarisation reaches 1 per μm at 4.28 eV, and at 4.67 eV all of them do, a spread of 0.39 eV. By axis, it is first reached at 4.67 eV along a, 4.28 eV along b and 4.57 eV along c.", "Up to 11 eV, the mean ε₂, smoothed by 0.1 eV, has peaks of 6.1 at 5.7 eV and 7.0 at 8.5 eV.", "The mean indices, the absorption, its onsets and the efficiency are from n and k averaged over the three principal polarisations, whose permittivities are the eigenvalues of the complex tensor. The electronic permittivity is the mean of those eigenvalues in the static limit, and so needn't be the mean index squared.", "The remaining notes are on the crystal's structure and ground state.", "Another structure of this formula, one from the Materials Project in space group P4_122, lies 62 meV per atom below the crystal."]}, "run_times": {"this_property": ["HSE06 single point with band energies (14 atoms, 32 k-points, bands at 4 k-points): 12 s on 16 vCPUs (AMD EPYC).", "r²SCAN single point with independent-particle optics (14 atoms, 112 k-points, 56-point k-mesh for the optics, 101 bands, k·p interpolation between the k-points): 39 s on 4 vCPUs (AMD EPYC).", "r²SCAN single point with independent-particle optics (14 atoms, 112 k-points, 1 k-point for the optics, 31 empty bands): 11 s on 4 vCPUs (AMD EPYC).", "Together these used 6.5 vCPU-minutes."]}}